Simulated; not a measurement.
{"formula": "BaRe2O8·H2O", "space_group": "P-1", "property": "band gap", "method": {"name": "HSE06, without phonons or spin–orbit coupling, but for the values that name the coupling", "program": "dft"}, "notes": ["HSE06's band edges were sought on its k-mesh, at points where the ground state's bands lie at or near their edges, and where its own levels pointed to a narrower gap. So a place that symmetry doesn't fix is usually taken from those bands, and is only rough.", "The change that spin–orbit coupling makes to the gap is from HSE06 made self-consistent with it.", "Coordinates of k are in the reciprocal axes of the conventional cell."], "values": {"band_gap_eV": 5.61, "gap_type": "indirect", "valence_top_at": "zone-boundary point k = (0.5, 0, 0)", "conduction_bottom_at": "near k = (−0.32, 0.46, 0.55)", "least_direct_gap_eV": 5.66, "least_direct_gap_at": "zone-boundary point k = (0.5, 0, 0)", "band_gap_with_spin_orbit_eV": 5.58, "least_direct_gap_with_spin_orbit_eV": 5.64}, "structure": {"cell": {"a": 7.324, "b": 7.461, "c": 15.476, "alpha": 90.22, "beta": 95.51, "gamma": 91.1}, "sites": [["Ba", "2i", 0.2234, 0.3026, 0.3633], ["Ba", "2i", 0.2273, 0.6716, 0.8625], ["Re", "2i", 0.2322, 0.7925, 0.4945], ["Re", "2i", 0.2372, 0.1924, 0.9863], ["Re", "2i", 0.273, 0.6329, 0.1457], ["Re", "2i", 0.3179, 0.3465, 0.6499], ["O", "2i", 0.0116, 0.915, 0.7549], ["O", "2i", 0.0795, 0.861, 0.5659], ["O", "2i", 0.0802, 0.162, 0.0617], ["O", "2i", 0.1255, 0.6296, 0.4269], ["O", "2i", 0.1413, 0.3212, 0.9014], ["O", "2i", 0.1518, 0.4743, 0.201], ["O", "2i", 0.1973, 0.5161, 0.6948], ["O", "2i", 0.2059, 0.6144, 0.0364], ["O", "2i", 0.248, 0.3231, 0.5413], ["O", "2i", 0.2392, 0.8498, 0.1803], ["O", "2i", 0.2796, 0.1427, 0.6994], ["O", "2i", 0.2986, -0.0107, 0.9453], ["O", "2i", 0.3013, 0.9706, 0.4335], ["O", "2i", 0.42, 0.7036, 0.5547], ["O", "2i", 0.4309, 0.2966, 0.0373], ["O", "2i", 0.4492, 0.6058, 0.3396], ["O", "2i", 0.4954, 0.4085, 0.8389], ["O", "2i", 0.4842, 0.1434, 0.2437], ["H", "2i", 0.0589, 0.0067, 0.2108], ["H", "2i", 0.0909, 0.9967, 0.7255], ["H", "2i", 0.4043, 0.0629, 0.207], ["H", "2i", 0.4375, 0.9409, 0.723]], "relaxed_in": "r²SCAN", "starting_structure": "a measured one from the Crystallography Open Database"}, "ground_state": {"method": "r²SCAN", "program": "dft", "energy_above_hull_meV_per_atom": 0, "band_gap_eV": 4.53, "band_gap_with_spin_orbit_eV": 4.5, "magnetic_order": "none"}, "notes_on_the_results": {"on_the_method": {"known_error": "In our tests on 35 oxides of early transition metals to which it gave over 4 eV, HSE06's gap was always wider than the measured one, mostly an edge of absorption, by 1.0 eV on average."}}, "run_times": {"this_property": ["HSE06 single point with band energies, 2 runs (56 atoms, 9 k-points): 41 s (bands at 2 k-points) and 59 s (bands at 9 k-points) on 32 vCPUs (AMD EPYC).", "HSE06+SOC single point with band energies (56 atoms, 9 k-points, bands at 2 k-points): 3.3 min on 32 vCPUs (AMD EPYC).", "Together these used 2.6 vCPU-hours."]}}